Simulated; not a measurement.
{"formula": "Na2PtS2", "space_group": "Cmc2_1", "property": "Seebeck coefficient against doping and temperature", "of": {"carriers": "holes"}, "method": {"name": "Boltzmann equation at a constant relaxation time, on r²SCAN's bands with spin–orbit coupling", "program": "The DFT code and BoltzTraP2 26.3.1", "known_error": "In our only tests with gaps over 1 eV in r²SCAN, on three oxides and TiCoSb, whose gaps reach 2.2 eV, it fell short of all 14 measured coefficients, typically by a third. Our checks add no k-points between the lines that a note describes, so a value can occasionally be off by several times what they show, above all where many bands cross near an edge, as in a supercell."}, "notes": ["Each mass is that of one parabolic band with as many holes and the same conductivity or Seebeck coefficient.", "The values without an axis are for grains of all orientations side by side.", "While one sign of carrier conducts, the coefficient depends on how the relaxation time changes with energy, and not on its length. The second set of values has scattering in proportion to the density of states, which in doped crystals missed measurements by more, nearly always falling short, and sometimes had the wrong sign.", "Doping only moves the Fermi level in the static crystal's bands, which is crude at 10²¹ per cm³. Phonon drag and polarons are left out, and whether the crystal can be so doped or so heated isn't calculated.", "The remaining notes are on the crystal's structure and ground state.", "The gap in r²SCAN is typically 20 to 30% too narrow, by our tests."], "caution": "Some of these results are doubtful; see the notes after them.", "values": {"net_doping_per_cm3": [1e+18, 1e+19, 1e+20, 1e+21], "seebeck_coefficient_microvolt_per_K": {"300 K": [731, 533, 338, 152], "600 K": [802, 604, 406, 209], "900 K": [789, 634, 436, 237]}, "seebeck_coefficient_with_scattering_by_density_of_states_microvolt_per_K": {"300 K": [637, 440, 256, 124], "600 K": [770, 572, 376, 195], "900 K": [687, 624, 428, 236]}, "seebeck_coefficient_by_axis_microvolt_per_K": {"a": {"300 K": [743, 545, 348, 159], "600 K": [811, 613, 415, 217], "900 K": [794, 642, 444, 244]}, "b": {"300 K": [733, 536, 344, 165], "600 K": [805, 607, 408, 209], "900 K": [806, 628, 430, 229]}, "c": {"300 K": [691, 493, 299, 117], "600 K": [756, 558, 359, 162], "900 K": [741, 583, 384, 184]}}, "conductivity_over_relaxation_time_1e18_per_ohm_m_s": {"300 K": [0.014, 0.14, 1.4, 15], "600 K": [0.014, 0.14, 1.4, 14], "900 K": [0.014, 0.13, 1.3, 13]}, "conductivity_over_relaxation_time_by_axis_1e18_per_ohm_m_s": {"a": {"300 K": [0.031, 0.31, 3.1, 33], "600 K": [0.033, 0.33, 3.3, 33], "900 K": [0.033, 0.32, 3.2, 32]}, "b": {"300 K": [0.003, 0.03, 0.3, 3.1], "600 K": [0.0031, 0.031, 0.31, 3.1], "900 K": [0.0029, 0.029, 0.29, 2.8]}, "c": {"300 K": [0.0092, 0.092, 0.9, 7.5], "600 K": [0.0064, 0.064, 0.63, 5.6], "900 K": [0.005, 0.049, 0.48, 4.3]}}, "undoped_seebeck_coefficient_microvolt_per_K": {"900 K": -395}, "undoped_seebeck_coefficient_with_scattering_by_density_of_states_microvolt_per_K": {"900 K": -693}, "undoped_seebeck_coefficient_by_axis_microvolt_per_K": {"a": {"900 K": -419}, "b": {"900 K": -43}, "c": {"900 K": -364}}, "undoped_conductivity_over_relaxation_time_1e18_per_ohm_m_s": {"900 K": 0.0045}, "undoped_conductivity_over_relaxation_time_by_axis_1e18_per_ohm_m_s": {"a": {"900 K": 0.011}, "b": {"900 K": 0.00061}, "c": {"900 K": 0.0016}}, "undoped_carriers_of_each_sign_per_cm3": {"900 K": 9.3e+16}, "fermi_level_below_the_valence_band_top_eV": {"300 K": [-0.14, -0.08, -0.02, 0.06], "600 K": [-0.34, -0.23, -0.1, 0.03], "900 K": [-0.57, -0.39, -0.21, -0.02]}, "conductivity_mass_in_electron_masses": {"300 K": [2.0, 2.0, 2.0, 1.9], "600 K": [2.0, 2.0, 2.0, 2.0], "900 K": [2.1, 2.1, 2.1, 2.1]}, "seebeck_mass_in_electron_masses": {"300 K": [6.3, 6.3, 6.4, 6.2], "600 K": [5.5, 5.5, 5.5, 5.2], "900 K": [4.6, 4.6, 4.6, 4.4]}, "highest_power_factor_over_relaxation_time_1e10_W_per_m_K2_s": {"300 K": 34, "600 K": 61, "900 K": 74}, "doping_at_that_power_factor_per_cm3": {"300 K": 1e+21, "600 K": 1e+21, "900 K": 1e+21}, "seebeck_coefficient_at_that_power_factor_microvolt_per_K": {"300 K": 155, "600 K": 209, "900 K": 237}, "gap_of_these_bands_eV": 1.41}, "structure": {"cell": {"a": 3.56, "b": 10.368, "c": 10.844}, "sites": [["Na", "4a", 0, 0.0676, 0], ["Na", "4a", 0, 0.3282, 0.2156], ["Pt", "4a", 0, 0.3647, 0.8772], ["S", "4a", 0, 0.0506, 0.2593], ["S", "4a", 0, 0.2198, 0.4955]], "relaxed_in": "r²SCAN", "starting_structure": "a calculated one from the Materials Project"}, "ground_state": {"method": "r²SCAN", "program": "dft", "energy_above_hull_meV_per_atom": 0, "magnetic_order": "none"}, "notes_on_the_results": {"notes": ["The undoped crystal's own electrons and holes change the coefficient by 10 μV/K or more up to 10¹⁸ per cm³ at 900 K, and the second set's often at heavier doping and lower temperature too. Those values hang on the gap, and on giving electrons and holes the same relaxation time. r²SCAN usually makes a gap too narrow. HSE06 gives these bands a gap of 2.26 eV.", "The bands have a gap of 1.41 eV, against a gap of 1.42 eV without spin–orbit coupling.", "Within 0.3 eV of their top, the valence bands have maxima at the zone-boundary point k = (0, 1, 0) (one valley), at Γ (one valley, in one spin–orbit branch, 0.03 eV lower), at the zone-boundary point k = (0.5, 0.5, 0) (one valley, in one spin–orbit branch, 0.04 eV lower), at the zone-boundary point k = (0.5, 0.5, 0) (2 valleys, in one spin–orbit branch, 0.04 eV lower) and further off at other points. Here k is in the reciprocal axes of the conventional cell. Valleys with a barrier of under 15 meV between them count as one. Where the coupling parts the spins, a valley that is named for a point may lie beside it. Where two bands cross, the interpolation can make the crossing look like a valley.", "The sums count the calculated bands' states within 1.2 eV of the band edges, with BoltzTraP2's limit on the Fermi function's argument (fd._FD_XMAX) set to 60. For the second set, our script finds the mean squared velocity at each energy in bins of 0.005 meV, on up to eight randomly shifted k-meshes.", "BoltzTraP2 interpolated the bands from 1,584 k-points that symmetry leaves distinct, and misses further points near the edges by about 1 meV. The crystal's lattice planes lie up to 10.8 Å apart, so each k-point near a band edge was put on a line of 16 across the zone, at right angles to those planes. As a check, the sums were repeated with lines of half as many, and with a Fourier series that is smoother from one line to the next, each time with other random shifts. That changes the given tables of Seebeck coefficients and conductivities by 5% or less, with a coefficient's size taken as at least 86 μV/K and at most 500.", "The undoped values hang on the gap, and the coefficient above all on the assumption that electrons and holes have the same relaxation time. At 900 K they hold only for a perfect crystal, since a real one's defects can outnumber so few carriers. At 300 and 600 K so few carriers cross the gap that they aren't given.", "The highest power factor is sought among the dopings of 10¹⁷ to 10²¹ per cm³ that give the coefficient the carriers' own sign, and leave the Fermi level within 0.5 eV of the gap. At 600 and 900 K it is still rising at one of those limits."]}, "run_times": {"this_property": ["r²SCAN+SOC single point with band energies, 3 runs (10 atoms, 81 k-points): from 14 s (bands at 50 k-points) to 86 s (bands at 246 k-points) on 16 vCPUs, summing to 2.3 min.", "r²SCAN+SOC single point with band energies, 5 runs (10 atoms, 81 k-points): from 43 s to 2.5 min (both of those: bands at 215 k-points) on 16 vCPUs (Intel Xeon), summing to 7.1 min.", "BoltzTraP2, band interpolation and Boltzmann transport, 3 runs (10 atoms, 14 bands): from 24 s (837 irreducible k-points) to 39 s (1,584 irreducible k-points) on 4 vCPUs (AMD EPYC), summing to 1.7 min.", "BoltzTraP2, band interpolation and search for valleys (10 atoms, 14 bands, 514 irreducible k-points): 4 s on 4 vCPUs (AMD EPYC).", "Together these used 2.6 vCPU-hours."]}}